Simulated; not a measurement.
{"material": "amorphous Si₀.₉P₀.₁O₂.₀₅ on 4H-SiC", "family": "amorphous insulators on GaN and silicon carbide", "design": {"channel": "4H-SiC", "host": "Si", "guest": "P", "share": 0.1, "nitrogen": 0}, "what": "one cell of amorphous Si₀.₉P₀.₁O₂.₀₅", "formula": "O78P4Si34", "method": "Quenched from the melt with the learned potential PET-MAD, which also gave the vibrations, and relaxed with its cell in r²SCAN (our DFT code). The gap with vibrations is from one snapshot, so its difference from the gap at rest is noisy. A gap is at Γ. It passes over one filled level for every 20 anions, and up to as many empty ones that are spread over fewer than ten atoms. The optical permittivity is from r²SCAN in VASP.", "check_against_measurements": {"summary": "Barriers for holes were compared with 18 photoemission values from three groups, mostly of simple oxides on GaN. A change of insulator within one group's values was 0.63 eV off, against 1.03 eV for predicting no change, but among the metal oxides alone it was hardly better than predicting no change. Barriers for electrons failed the same check (1.6 eV off, no better than no change), and oxynitrides, the interface's own dipole and the other properties are unchecked.", "properties": {"barrier for holes": {"bar": "missed, with an error in a change of 0.63 eV, where 0.5 was allowed and predicting no change gives 1.03", "least_change_taken_as_resolved": "0.65 eV"}}, "failed": {"barrier for electrons": "an error in a change of 1.63 eV, against a bar of 0.50 and 1.60 for predicting no change"}}, "known_limit": "Against 12 measured cases on GaN and SiC, ten of this method's conduction edges were within about 0.8 eV, as often high as low. MgO's was about 3 eV too low, and that of an oxide of Al and Ti 1.5 eV too high. So a change in the barrier for electrons between insulators was no better than predicting none.", "caveats": ["By our own rule, a cell is partly crystallised if its cations' strongest Bragg peak is over half a perfect crystal's. Glassy ones have 0.15 to 0.4 of it, and some lie between.", "The hybrid's gaps of these glasses can miss those of real films by about 2 eV either way. Silica's is 9.9 eV against a measured 8.9 (Afanas'ev and Stesmans, 2000), and MgO's barriers on GaN are 2.3 eV for holes and 0.1 for electrons, against a measured 1.2 and 2.8 (Supardan and colleagues, 2019)."], "quench_ps": 13.8, "partly_crystallised": false, "density_g_cm3": 2.34, "optical_permittivity_zz": 2.208, "gap_ev": {"r2scan": 5.696, "hse06": 6.85, "dielectric_dependent_pbe0": 9.733, "dielectric_dependent_pbe0_with_vibrations": 9.453}, "cations": {"P": {"anions_around": 4.0, "median_bond_angstrom": 1.546}, "Si": {"anions_around": 4.029, "median_bond_angstrom": 1.623}}, "largest_force_left_ev_angstrom": 0.032, "structure_from_learned_potential": {"lattice_angstrom": [[11.822, 0.0, 0.0], [0.0, 11.822, 0.0], [0.0, 0.0, 11.822]], "sites_fractional": [["O", 0.7585, 0.8926, 0.7798], ["Si", 0.0175, 0.5707, 0.6469], ["O", 0.0562, 0.3952, 0.7875], ["Si", 0.1268, 0.3113, 0.3047], ["Si", 0.2017, 0.7584, 0.0164], ["O", 0.8902, 0.4192, 0.9449], ["O", 0.7005, 0.5057, 0.732], ["Si", 0.672, 0.5956, 0.6367], ["P", 0.2238, 0.4502, 0.6124], ["O", 0.3445, 0.3207, 0.1164], ["O", 0.7967, 0.4012, 0.1536], ["O", 0.7939, 0.9139, 0.3604], ["O", 0.0946, 0.8252, 0.3358], ["O", 0.6761, 0.8091, 0.9701], ["Si", 0.2889, 0.172, 0.8103], ["O", 0.9185, 0.5711, 0.1141], ["O", 0.872, 0.7463, 0.2367], ["Si", 0.8383, 0.0567, 0.0738], ["O", 0.8415, 0.9672, 0.9713], ["O", 0.2186, 0.9927, 0.393], ["O", 0.583, 0.0545, 0.2613], ["O", 0.4034, 0.3052, 0.5195], ["O", 0.4519, 0.6048, 0.4359], ["Si", 0.8361, 0.487, 0.0469], ["O", 0.8926, 0.9941, 0.1845], ["O", 0.0767, 0.224, 0.2096], ["Si", 0.007, 0.8166, 0.6108], ["P", 0.1127, 0.9337, 0.411], ["O", 0.0286, 0.3479, 0.3937], ["Si", 0.3142, 0.6113, 0.4518], ["O", 0.172, 0.7321, 0.1471], ["P", 0.6797, 0.3984, 0.211], ["Si", 0.4157, 0.6266, 0.0555], ["O", 0.0021, 0.003, 0.3842], ["O", 0.7163, 0.5425, 0.0096], ["Si", 0.4196, 0.319, 0.6532], ["O", 0.2296, 0.2538, 0.3751], ["O", 0.4914, 0.5438, 0.9763], ["O", 0.9664, 0.2226, 0.8225], ["O", 0.5153, 0.8081, 0.5073], ["Si", 0.0557, 0.269, 0.7178], ["O", 0.223, 0.8921, 0.0105], ["Si", 0.7517, 0.2314, 0.3932], ["O", 0.6162, 0.3772, 0.8921], ["Si", 0.9519, 0.3474, 0.5098], ["O", 0.5347, 0.9506, 0.07], ["Si", 0.3203, 0.4233, 0.202], ["Si", 0.9228, 0.6197, 0.2429], ["O", 0.6979, 0.7088, 0.368], ["O", 0.6431, 0.172, 0.4488], ["O", 0.9793, 0.25, 0.6023], ["O", 0.2715, 0.0466, 0.8654], ["Si", 0.5935, 0.8268, 0.0782], ["Si", 0.5793, 0.0695, 0.1241], ["O", 0.5076, 0.1747, 0.0742], ["O", 0.4357, 0.1785, 0.3487], ["O", 0.3142, 0.6858, 0.9861], ["O", 0.1578, 0.3443, 0.6008], ["O", 0.8511, 0.5504, 0.3378], ["Si", 0.7619, 0.8487, 0.6515], ["O", 0.4801, 0.9388, 0.6768], ["O", 0.5389, 0.6312, 0.6447], ["O", 0.5084, 0.0068, 0.4723], ["O", 0.3264, 0.6927, 0.5651], ["O", 0.836, 0.1373, 0.3442], ["O", 0.8861, 0.7608, 0.9059], ["O", 0.5901, 0.3985, 0.117], ["O", 0.5015, 0.7265, 0.0968], ["O", 0.7515, 0.2809, 0.732], ["Si", 0.1458, 0.7121, 0.2773], ["Si", 0.8815, 0.0117, 0.3191], ["Si", 0.5428, 0.1036, 0.3821], ["O", 0.1053, 0.0834, 0.026], ["O", 0.7089, 0.0948, 0.0902], ["O", 0.3107, 0.0929, 0.0812], ["O", 0.697, 0.5421, 0.5105], ["O", 0.8832, 0.872, 0.593], ["O", 0.9564, 0.4719, 0.5741], ["Si", 0.6019, 0.467, 0.9894], ["Si", 0.0015, 0.7271, 0.8409], ["Si", 0.3618, 0.2833, 0.3929], ["Si", 0.7583, 0.8033, 0.2883], ["O", 0.9107, 0.1715, 0.0618], ["O", 0.186, 0.4185, 0.2368], ["O", 0.7417, 0.7131, 0.6478], ["O", 0.673, 0.8332, 0.1888], ["O", 0.6819, 0.292, 0.2828], ["O", 0.2538, 0.6672, 0.3459], ["O", 0.0952, 0.8912, 0.5362], ["O", 0.3331, 0.4309, 0.6818], ["O", 0.1683, 0.1979, 0.754], ["O", 0.0697, 0.309, 0.0043], ["O", 0.0497, 0.6172, 0.2876], ["Si", 0.6609, 0.3716, 0.7574], ["Si", 0.7244, 0.576, 0.3833], ["P", 0.5385, 0.9239, 0.5697], ["Si", 0.0456, 0.1957, 0.0782], ["O", 0.3912, 0.3953, 0.3167], ["O", 0.9752, 0.6103, 0.7717], ["O", 0.6511, 0.4999, 0.2886], ["O", 0.2544, 0.4923, 0.4893], ["O", 0.672, 0.923, 0.5774], ["O", 0.3399, 0.2431, 0.9187], ["O", 0.5419, 0.3612, 0.6854], ["Si", 0.7892, 0.858, 0.9084], ["Si", 0.9888, 0.337, 0.8948], ["O", 0.8219, 0.3246, 0.4617], ["O", 0.156, 0.5497, 0.6623], ["Si", 0.4646, 0.6887, 0.5479], ["O", 0.0097, 0.6855, 0.5689], ["Si", 0.2267, 0.0266, 0.9945], ["Si", 0.3769, 0.2085, 0.0467], ["O", 0.3815, 0.2029, 0.7134], ["O", 0.0372, 0.8202, 0.7447], ["O", 0.1021, 0.7176, 0.9324], ["O", 0.3609, 0.5456, 0.1533]]}, "structure_after_r2scan": {"lattice_angstrom": [[12.014, 0.002, -0.1], [0.002, 11.859, -0.137], [-0.1, -0.137, 11.593]], "sites_fractional": [["O", 0.753, 0.8846, 0.7893], ["Si", 0.0194, 0.5731, 0.6461], ["O", 0.053, 0.3947, 0.7839], ["Si", 0.1293, 0.3121, 0.2976], ["Si", 0.2045, 0.7591, 0.0159], ["O", 0.8832, 0.4149, 0.9356], ["O", 0.6929, 0.5123, 0.7409], ["Si", 0.6759, 0.5969, 0.6387], ["P", 0.2236, 0.4538, 0.6129], ["O", 0.3438, 0.3152, 0.1106], ["O", 0.7969, 0.3959, 0.1471], ["O", 0.7968, 0.9077, 0.3713], ["O", 0.0931, 0.8326, 0.344], ["O", 0.6776, 0.7986, 0.9802], ["Si", 0.2887, 0.1705, 0.7986], ["O", 0.9162, 0.5664, 0.1096], ["O", 0.8647, 0.7446, 0.2318], ["Si", 0.8366, 0.0524, 0.0816], ["O", 0.8406, 0.9562, 0.9824], ["O", 0.2101, 0.0024, 0.4123], ["O", 0.5839, 0.0573, 0.2666], ["O", 0.4034, 0.318, 0.5167], ["O", 0.4482, 0.6097, 0.4296], ["Si", 0.8322, 0.4832, 0.0413], ["O", 0.8897, 0.9955, 0.1966], ["O", 0.0819, 0.2193, 0.2031], ["Si", 0.005, 0.819, 0.6218], ["P", 0.108, 0.9396, 0.426], ["O", 0.0298, 0.3516, 0.3828], ["Si", 0.3144, 0.6158, 0.4549], ["O", 0.1849, 0.7507, 0.1529], ["P", 0.684, 0.3931, 0.2077], ["Si", 0.4148, 0.6231, 0.0519], ["O", 0.9971, 0.0056, 0.401], ["O", 0.7134, 0.5412, 0.0103], ["Si", 0.4169, 0.3243, 0.6536], ["O", 0.2305, 0.258, 0.3721], ["O", 0.491, 0.5393, 0.9723], ["O", 0.9668, 0.2201, 0.8092], ["O", 0.5128, 0.8149, 0.5001], ["Si", 0.0566, 0.27, 0.709], ["O", 0.2216, 0.8905, 0.9924], ["Si", 0.7482, 0.2348, 0.3974], ["O", 0.623, 0.3708, 0.8915], ["Si", 0.9544, 0.3517, 0.4996], ["O", 0.5375, 0.9467, 0.0716], ["Si", 0.3195, 0.421, 0.1955], ["Si", 0.9232, 0.6222, 0.2386], ["O", 0.705, 0.7031, 0.3763], ["O", 0.6364, 0.1887, 0.4537], ["O", 0.9834, 0.2523, 0.5886], ["O", 0.2686, 0.0449, 0.8489], ["Si", 0.5915, 0.822, 0.0845], ["Si", 0.5811, 0.067, 0.1264], ["O", 0.5072, 0.1692, 0.075], ["O", 0.4316, 0.1766, 0.3511], ["O", 0.3132, 0.6837, 0.984], ["O", 0.158, 0.3492, 0.5949], ["O", 0.8604, 0.5528, 0.3384], ["Si", 0.763, 0.8465, 0.6567], ["O", 0.4858, 0.9369, 0.6822], ["O", 0.5474, 0.6405, 0.6383], ["O", 0.5158, 0.0155, 0.4812], ["O", 0.3345, 0.6963, 0.5715], ["O", 0.8266, 0.1313, 0.3626], ["O", 0.8832, 0.7514, 0.9134], ["O", 0.591, 0.3971, 0.1158], ["O", 0.4992, 0.7232, 0.0972], ["O", 0.7503, 0.293, 0.708], ["Si", 0.1463, 0.7228, 0.2795], ["Si", 0.8776, 0.0094, 0.3338], ["Si", 0.542, 0.1103, 0.3876], ["O", 0.1072, 0.0832, 0.0115], ["O", 0.7092, 0.0921, 0.0948], ["O", 0.3114, 0.0878, 0.0702], ["O", 0.7053, 0.5357, 0.5142], ["O", 0.8833, 0.874, 0.6037], ["O", 0.961, 0.4754, 0.5675], ["Si", 0.6015, 0.4645, 0.9869], ["Si", 0.9988, 0.7222, 0.85], ["Si", 0.361, 0.2859, 0.3896], ["Si", 0.757, 0.7989, 0.2951], ["O", 0.912, 0.1617, 0.0608], ["O", 0.1873, 0.4173, 0.2289], ["O", 0.7503, 0.7107, 0.648], ["O", 0.664, 0.8307, 0.2026], ["O", 0.6863, 0.2852, 0.2754], ["O", 0.2479, 0.6731, 0.3531], ["O", 0.0929, 0.8941, 0.5513], ["O", 0.329, 0.433, 0.688], ["O", 0.1686, 0.2019, 0.7465], ["O", 0.0595, 0.3066, 0.0004], ["O", 0.0509, 0.6287, 0.2756], ["Si", 0.6611, 0.3742, 0.7521], ["Si", 0.7358, 0.5714, 0.3872], ["P", 0.5421, 0.9256, 0.5727], ["Si", 0.0443, 0.1909, 0.0702], ["O", 0.3909, 0.3945, 0.3119], ["O", 0.9752, 0.6075, 0.7734], ["O", 0.6625, 0.4938, 0.2909], ["O", 0.2567, 0.4973, 0.4906], ["O", 0.6731, 0.9181, 0.5809], ["O", 0.3457, 0.2367, 0.9108], ["O", 0.5357, 0.3671, 0.6908], ["Si", 0.787, 0.8474, 0.9179], ["Si", 0.9827, 0.3346, 0.8866], ["O", 0.8249, 0.3334, 0.4515], ["O", 0.1561, 0.5531, 0.6646], ["Si", 0.4685, 0.6949, 0.5434], ["O", 0.0102, 0.6893, 0.5724], ["Si", 0.2257, 0.0246, 0.9794], ["Si", 0.3791, 0.2021, 0.0416], ["O", 0.3774, 0.2039, 0.7007], ["O", 0.0343, 0.8187, 0.7589], ["O", 0.0981, 0.7096, 0.944], ["O", 0.3595, 0.5421, 0.1478]]}, "run_times": ["r²SCAN and HSE06 on the channel's crystal in our DFT code (8 atoms): 8 s on 16 vCPUs (Intel Xeon).", "melt, quench and vibrations of the glass with PET-MAD, 6 runs (116 atoms): 1,612 to 3,331 s each on 4 vCPUs (AMD EPYC, Intel Xeon).", "r²SCAN relaxation of the glass in our DFT code, 6 runs (116 atoms): 200 to 483 s each on 16 vCPUs (AMD EPYC).", "levels of the glass in our DFT code, once with HSE06 and twice with dielectric-dependent PBE0, 6 runs (116 atoms): 255 to 432 s each on 16 vCPUs (AMD EPYC, Intel Xeon).", "melt and quench of the insulator on the channel with PET-MAD, 10 runs (287 atoms): 837 to 2,538 s each on 16 vCPUs (AMD EPYC, Intel Xeon).", "r²SCAN relaxation of the stack in our DFT code, 10 runs (383 atoms): 173 to 317 s each on 16 vCPUs (AMD EPYC)."]}